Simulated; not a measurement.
{"formula": "Sc3ZrGe2C2", "space_group": "P3m1", "property": "relaxed structure and formation energy", "method": {"name": "r²SCAN", "program": "dft", "known_error": "On alloys and other crystals with few anions or none in our tests, it missed measured formation enthalpies by 0.05 eV per atom and volumes by 1.5% on average. Its competing phases and elements may have used any of our builds. Put on one zero, their energies agreed within 0.13 meV per atom in nine of ten, but about one magnetic run in fifty ended in another state."}, "notes": ["A learned potential took the relaxation's first steps, and DFT finished it. No distortion of lower symmetry was looked for, except any that an order of spins or orbitals brings, so the crystal may be unstable against one.", "The hull is built from a list of measured and predicted phases of these elements, in the same method. Most of those were relaxed by a learned potential and then loosely by DFT, which in a few left the potential's cell as it was.", "In our tests the cohesive energies of 22 transition metals missed by 0.4 eV per atom on average, and a compound carries its elements' errors in proportion.", "The states at the Fermi level are averaged over about 0.1 eV.", "A label such as Sc1 counts that element's sites, in the structure's order.", "Our list of phases has no other structure of this formula, so none was compared."], "values": {"formation_energy_eV_per_atom": -0.802, "energy_above_hull_meV_per_atom": 62, "cohesive_energy_eV_per_atom": 5.9, "band_gap_eV": 0.0, "states_at_fermi_level_per_eV_per_atom": 0.21, "unenhanced_sommerfeld_coefficient_mJ_per_K2_per_mol_of_atoms": 0.49, "density_g_per_cm3": 4.94, "volume_Å3_per_atom": 16.6, "magnetic_order": "none", "dimensions_of_bonding": 3, "is_polar": true, "nearest_neighbours_Å": {"Sc–C": 2.28, "Zr–C": 2.28, "Zr–Ge": 2.91, "Sc–Ge": 2.92}, "neighbours": {"Sc1": "3 C at 2.32 Å, 3 Ge at 2.92 Å, 3 Zr at 3.17 Å and 6 Sc at 3.33 Å", "Sc2 and Sc3": "3 C at 2.28 to 2.29 Å, 3 Ge at 2.94 to 2.95 Å and 9 Sc at 3.12 to 3.33 Å", "Zr": "3 C at 2.28 Å, 3 Ge at 2.91 Å, 3 Sc at 3.17 Å and 6 Zr at 3.33 Å", "Ge1": "3 Zr at 2.91 Å and 3 Sc at 2.94 Å", "Ge2": "6 Sc (3 at 2.92 and 3 at 2.95 Å)", "C1": "6 Sc (3 at 2.28 and 3 at 2.29 Å) [CSc₆ octahedron, angles 86 to 94°]", "C2": "3 Zr at 2.28 Å and 3 Sc at 2.32 Å [CZr₃Sc₃ octahedron, angles 87 to 94°]"}, "shortest_distances_of_other_pairs_Å": {"Ge–Ge": 3.33}, "lowest_mixture_of_other_formulas": [{"formula": "Sc4Ge2C", "space_group": "I4/mmm", "share_of_atoms": 0.438, "formation_energy_eV_per_atom": -0.89, "structure_is_from": "OQMD"}, {"formula": "ZrC", "space_group": "Fm-3m", "share_of_atoms": 0.25, "formation_energy_eV_per_atom": -1.003, "structure_is_from": "the Materials Project"}, {"formula": "ScGe", "space_group": "Cmcm", "share_of_atoms": 0.25, "formation_energy_eV_per_atom": -0.895, "structure_is_from": "the Materials Project"}, {"formula": "C", "share_of_atoms": 0.062}], "energy_above_that_mixture_meV_per_atom": 62}, "structure": {"cell": {"a": 3.33, "c": 13.828}, "sites": [["Sc", "1a", 0, 0, 0], ["Sc", "1a", 0, 0, 0.3213], ["Sc", "1b", "1/3", "2/3", 0.4991], ["Zr", "1b", "1/3", "2/3", 0.8179], ["Ge", "1a", 0, 0, 0.6599], ["Ge", "1b", "1/3", "2/3", 0.1594], ["C", "1c", "2/3", "1/3", 0.4106], ["C", "1c", "2/3", "1/3", 0.9067]], "relaxed_in": "r²SCAN", "before_relaxation": {"source": "a calculated one from the Open Quantum Materials Database", "space_group": "P3m1", "cell": {"a": 3.327, "c": 13.954}, "sites": [["Sc", "1a", 0, 0, 0], ["Sc", "1a", 0, 0, 0.3218], ["Sc", "1b", "1/3", "2/3", 0.4984], ["Zr", "1b", "1/3", "2/3", 0.8196], ["Ge", "1a", 0, 0, 0.6609], ["Ge", "1b", "1/3", "2/3", 0.16], ["C", "1c", "2/3", "1/3", 0.4107], ["C", "1c", "2/3", "1/3", 0.9084]]}}, "notes_on_the_results": {"notes": ["Through its 3 C, Sc1 shares edges with 3 Zr, and corners with 6 Sc (Sc–C–Sc 92°) and 3 Zr. Through their 3 C, Sc2 and Sc3 each share edges with 3 Sc, and corners with 9 Sc (Sc–C–Sc 94 to 180°). Through its 3 C, Zr shares edges with 3 Sc, and corners with 3 Sc and 6 Zr (Zr–C–Zr 94°). That count leaves out Ge.", "The formation energy is relative to hcp Sc (ferromagnetic in r²SCAN, unlike the real metal; the moments lower that metal by about 40 meV per Sc atom), ω-Zr (lower in r²SCAN than its usual form), diamond Ge and graphite.", "No lower state came from starting with parallel spins."]}, "run_times": {"relaxation_and_ground_state": ["The learned potential PET-MAD, first guess at the structure, which DFT may not use (8 atoms): 11 s on 4 vCPUs (AMD EPYC).", "r²SCAN single point, 5 runs (8 atoms): from 11 s (324 k-points, light settings) to 24 s (900 k-points) on 4 vCPUs, summing to 84 s.", "r²SCAN relaxation, 2 runs (8 atoms, 5 steps): 13 s (363 k-points) and 14 s (900 k-points) on 16 vCPUs (AMD EPYC).", "r²SCAN single point with band energies (8 atoms, 432 k-points, bands at 192 k-points): 11 s on 16 vCPUs (AMD EPYC).", "Together these used 16 vCPU-minutes."]}}